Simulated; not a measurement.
{"material": "amorphous Si₁₆Te₈₄", "nominal_atomic_percent": {"Si": 16.0, "Te": 84.0}, "how_its_cells_were_made": "A learned potential (a NEP) cooled 6 melts of about 100 atoms (starting temperature 1200 K) at 0.7 K/ps, under 0.3 GPa, and another, PET-MAD, annealed them. VASP, in r²SCAN+rVV10 without spin, then relaxed each glass's atoms and volume at 0 K. The melts were cooled under a load, which was chosen to bring six trial glasses near their measured densities. So fast a quench leaves more disorder than a real glass has, and the composition may really crystallise or unmix.", "cell": "Number 6 of 6. One cell's values scatter about the glass's.", "atoms_in_the_cell": {"Si": 16, "Te": 84}, "structure": {"method": "A learned potential's quench, last relaxed in r²SCAN+rVV10 by our DFT code.", "cubic_cell_side_angstrom": 15.363, "positions_angstrom": {"Si": [[11.38, 14.62, 7.35], [9.57, 5.91, 6.64], [2.37, 7.02, 7.44], [4.27, 0.29, 7.55], [8.61, 8.73, 4.3], [10.95, 13.17, 10.89], [14.47, 12.14, 11.26], [5.46, 4.65, 1.1], [1.15, 14.68, 0.72], [13.75, 12.49, 2.31], [0.56, 8.53, 7.41], [15.22, 9.65, 3.75], [8.48, 12.24, 6.22], [0.89, 9.89, 12.63], [5.22, 13.82, 6.44], [11.86, 2.96, 6.72]], "Te": [[2.45, 5.38, 5.55], [10.68, 7.94, 7.64], [14.53, 7.88, 5.41], [3.61, 14.15, 0.65], [4.03, 0.31, 3.09], [14.32, 3.87, 9.15], [5.89, 1.56, 9.02], [11.32, 4.83, 5.13], [4.83, 5.4, 9.63], [11.71, 11.04, 1.98], [6.62, 3.79, 3.16], [2.98, 0.28, 12.86], [6.7, 5.39, 14.35], [7.35, 10.91, 4.36], [15.29, 12.47, 0.27], [5.7, 10.52, 0.26], [8.49, 10.29, 0.41], [0.83, 5.79, 14.55], [8.44, 13.9, 0.61], [2.13, 4.79, 8.61], [11.45, 3.54, 9.16], [8.54, 4.33, 8.32], [3.2, 7.09, 13.71], [12.97, 14.91, 2.53], [14.48, 8.31, 9.43], [4.6, 7.86, 8.26], [0.54, 1.0, 14.3], [9.38, 12.7, 12.8], [8.36, 7.94, 1.87], [1.55, 12.19, 11.79], [11.03, 12.41, 6.09], [2.08, 3.52, 2.56], [0.39, 0.23, 2.95], [9.98, 0.02, 14.08], [3.68, 10.12, 5.7], [11.03, 8.82, 5.01], [12.61, 14.52, 14.77], [12.85, 3.15, 12.84], [3.86, 4.26, 12.31], [14.33, 2.38, 6.68], [12.27, 5.69, 1.07], [8.42, 2.58, 11.66], [13.12, 14.29, 11.79], [13.97, 11.97, 8.74], [10.61, 1.04, 5.75], [2.28, 14.58, 8.69], [10.7, 6.37, 11.08], [8.96, 3.8, 14.14], [13.62, 3.5, 0.13], [14.03, 9.05, 1.66], [1.46, 1.02, 10.59], [6.17, 8.2, 12.55], [13.39, 5.61, 11.7], [1.36, 7.89, 11.12], [5.57, 12.06, 13.37], [1.14, 4.08, 12.34], [1.48, 10.89, 7.3], [5.15, 11.88, 8.11], [2.15, 9.5, 14.78], [7.4, 6.61, 10.57], [13.73, 10.21, 12.7], [9.01, 9.98, 11.54], [10.06, 13.42, 2.76], [2.14, 6.35, 2.78], [11.22, 10.84, 9.92], [9.67, 4.8, 1.77], [7.51, 1.34, 2.16], [10.15, 8.09, 13.22], [9.9, 14.87, 9.37], [3.56, 3.18, 0.27], [4.79, 6.93, 2.05], [7.82, 11.28, 8.46], [6.77, 0.91, 13.16], [7.51, 6.76, 5.42], [6.18, 3.23, 6.65], [3.8, 13.18, 4.44], [2.35, 9.63, 3.19], [4.76, 10.27, 11.36], [5.43, 14.77, 11.27], [14.79, 12.01, 4.54], [10.23, 2.09, 1.99], [3.66, 1.94, 5.78], [13.9, 14.8, 7.77], [7.55, 14.54, 5.86]]}}, "density": {"method": "The volume that VASP's r²SCAN+rVV10 gave after the learned potential's quench.", "known_error": "It was about 4% under the measured density in 32 chalcogenide glasses and films.", "g_per_cm3": 5.11}, "thermal_conductivity": {"method": "Calculated by the harmonic theory of Allen and Feldman, in r²SCAN+rVV10 without spin, by our plane-wave PAW DFT code. That relaxed the cell's atoms again at its volume, to 0.003 eV/Å, and found its force constants by perturbation theory, at 300 eV and Γ. They were interpolated to 4×4×4 wavevectors. The long-ranged forces of the Born charges are left out in this cell, and the levels there are smeared by 0.05 eV. A mode's diffusivity sums its couplings to the others by the heat flux, and we gave that sum's delta function a Gaussian's standard deviation of 0.28 meV, which is four spacings of the lower half of the modes. The modes have Bose–Einstein statistics, and the structure is frozen at every temperature. Anharmonicity, the long free paths of sound waves, any electrons' heat and a film's interfaces are left out.", "known_error": "It usually reads low, and it failed its check on changes. For about 35 chalcogenide glasses and films at room temperature, it gave a median of about 0.75 of the measured value, and 0.6 to 1.15 for eight in ten. Most bulk selenides read about 0.7, as did Ge₂Sb₂Te₅, the best-measured film, while one laboratory's films and two Te-rich glasses mostly read high. It followed the changes among bulk Ge–Ga–Se glasses, but among like tellurides it did worse than assuming none. Other temperatures are unchecked, and many such glasses soften or crystallise below 600 K.", "at_300_k_w_per_m_k": 0.12, "along_x_y_and_z_at_300_k_w_per_m_k": [0.119, 0.12, 0.121], "by_temperature_w_per_m_k": {"100 K": 0.113, "150 K": 0.117, "200 K": 0.119, "250 K": 0.119, "300 K": 0.12, "400 K": 0.12, "500 K": 0.121, "600 K": 0.121}, "notes_on_the_results": {"cautions": ["Its response to a field was very uneven, or off by over 10% by the program's estimate, so it was run again without the field."]}}, "run_times": ["r²SCAN+rVV10 relaxation, perturbation theory with a field and Allen–Feldman sums in our DFT code (100 atoms): 4,551 s on 16 vCPUs (Intel Xeon).", "r²SCAN+rVV10 relaxation, perturbation theory and Allen–Feldman sums in our DFT code (100 atoms): 2,731 s on 16 vCPUs (AMD EPYC)."]}